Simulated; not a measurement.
{"material": "amorphous Ca₀.₉Hf₀.₁O₁.₁ on 4H-SiC", "family": "amorphous insulators on GaN and silicon carbide", "design": {"channel": "4H-SiC", "host": "Ca", "guest": "Hf", "share": 0.1, "nitrogen": 0}, "what": "one cell of amorphous Ca₀.₉Hf₀.₁O₁.₁", "formula": "Ca47Hf5O57", "method": "Quenched from the melt with the learned potential PET-MAD, which also gave the vibrations, and relaxed with its cell in r²SCAN (our DFT code). The gap with vibrations is from one snapshot, so its difference from the gap at rest is noisy. A gap is at Γ. It passes over one filled level for every 20 anions, and up to as many empty ones that are spread over fewer than ten atoms. Our DFT code is version 0.2.0, and VASP is version 6.6.1, in our patched build r10. PET-MAD gives forces in two ways, as the gradient of its energy and by a quicker direct prediction, which needn't agree with it. This cell was quenched with the gradient, and the glasses in the method's own check against measurements with the direct forces. The optical permittivity is from r²SCAN in VASP.", "check_against_measurements": {"summary": "Barriers for holes were compared with 18 photoemission values from three groups, mostly of simple oxides on GaN. A change of insulator within one group's values was 0.63 eV off, against 1.03 eV for predicting no change, but among the metal oxides alone it was hardly better than predicting no change. Barriers for electrons failed the same check (1.6 eV off, no better than no change), and oxynitrides, the interface's own dipole and the other properties are unchecked.", "properties": {"barrier for holes": {"bar": "missed, with an error in a change of 0.63 eV, where 0.5 was allowed and predicting no change gives 1.03", "least_change_taken_as_resolved": "0.65 eV"}}, "failed": {"barrier for electrons": "an error in a change of 1.63 eV, against a bar of 0.50 and 1.60 for predicting no change"}}, "known_limit": "Against 12 measured cases on GaN and SiC, ten of this method's conduction edges were within about 0.8 eV, as often high as low. MgO's was about 3 eV too low, and that of an oxide of Al and Ti 1.5 eV too high. So a change in the barrier for electrons between insulators was no better than predicting none.", "caveats": ["By our own rule, a cell is partly crystallised if its cations' strongest Bragg peak is over half a perfect crystal's. Glassy ones have 0.15 to 0.4 of it, and some lie between.", "The hybrid's gaps of these glasses can miss those of real films by about 2 eV either way. Silica's is 9.9 eV against a measured 8.9 (Afanas'ev and Stesmans, 2000), and MgO's barriers on GaN are 2.3 eV for holes and 0.1 for electrons, against a measured 1.2 and 2.8 (Supardan and colleagues, 2019)."], "quench_ps": 13.8, "partly_crystallised": false, "density_g_cm3": 3.613, "optical_permittivity_zz": 3.383, "gap_ev": {"r2scan": 3.544, "hse06": 4.49, "dielectric_dependent_pbe0": 5.616, "dielectric_dependent_pbe0_with_vibrations": 5.349}, "cations": {"Ca": {"anions_around": 5.255, "median_bond_angstrom": 2.335}, "Hf": {"anions_around": 5.4, "median_bond_angstrom": 2.066}}, "largest_force_left_ev_angstrom": 0.021, "structure_from_learned_potential": {"lattice_angstrom": [[12.034, 0.0, 0.0], [0.0, 12.034, 0.0], [0.0, 0.0, 12.034]], "sites_fractional": [["Ca", 0.5461, 0.3191, 0.754], ["O", 0.124, 0.2722, 0.5371], ["O", 0.8689, 0.2459, 0.0767], ["Ca", 0.6914, 0.8108, 0.9504], ["Ca", 0.9418, 0.6366, 0.973], ["O", 0.9104, 0.7692, 0.6284], ["O", 0.24, 0.5962, 0.5851], ["Ca", 0.2191, 0.4171, 0.9824], ["Ca", 0.643, 0.5467, 0.9589], ["O", 0.412, 0.9757, 0.9858], ["Hf", 0.0402, 0.2257, 0.0907], ["O", 0.0474, 0.3947, 0.0601], ["O", 0.6821, 0.3678, 0.897], ["Ca", 0.2963, 0.588, 0.3953], ["O", 0.7466, 0.6472, 0.3404], ["Ca", 0.0423, 0.0448, 0.2931], ["Ca", 0.303, 0.9268, 0.8423], ["Ca", 0.774, 0.0513, 0.4091], ["O", 0.9141, 0.2778, 0.7512], ["O", 0.124, 0.8439, 0.5872], ["O", 0.9981, 0.004, 0.696], ["O", 0.0296, 0.7272, 0.1108], ["O", 0.3979, 0.2713, 0.648], ["Ca", 0.272, 0.5927, 0.7828], ["Ca", 0.6299, 0.0033, 0.623], ["O", 0.6151, 0.7127, 0.5546], ["Ca", 0.5587, 0.0915, 0.2791], ["O", 0.2857, 0.4555, 0.1625], ["O", 0.4584, 0.5787, 0.2891], ["Hf", 0.3052, 0.9398, 0.3513], ["O", 0.3136, 0.7888, 0.4094], ["Ca", 0.8569, 0.4107, 0.0009], ["Ca", 0.7203, 0.8014, 0.22], ["Ca", 0.44, 0.8443, 0.1145], ["Ca", 0.4454, 0.3801, 0.2776], ["Ca", 0.3401, 0.1336, 0.0582], ["Ca", 0.4132, 0.1005, 0.5753], ["O", 0.1085, 0.2277, 0.2395], ["O", 0.1293, 0.8951, 0.913], ["Ca", 0.6264, 0.5446, 0.4726], ["Hf", 0.8037, 0.0795, 0.0858], ["Ca", 0.298, 0.7893, 0.5965], ["O", 0.3051, 0.3977, 0.4035], ["O", 0.6779, 0.8958, 0.3683], ["Ca", 0.1454, 0.0881, 0.5902], ["Ca", 0.5483, 0.0623, 0.8828], ["O", 0.4519, 0.2131, 0.1854], ["Hf", 0.387, 0.576, 0.1234], ["O", 0.2469, 0.0713, 0.7413], ["Ca", 0.1153, 0.4369, 0.2462], ["Ca", 0.2934, 0.2371, 0.8], ["O", 0.4378, 0.2259, 0.9156], ["Ca", 0.0553, 0.6434, 0.5305], ["O", 0.65, 0.6721, 0.8322], ["O", 0.9596, 0.8252, 0.3943], ["Ca", 0.7745, 0.7742, 0.4772], ["O", 0.9947, 0.0564, 0.4685], ["O", 0.9799, 0.0636, 0.1236], ["O", 0.807, 0.9685, 0.5766], ["O", 0.2153, 0.4074, 0.7893], ["Ca", 0.7934, 0.4137, 0.7137], ["Ca", 0.8323, 0.9383, 0.7736], ["O", 0.7475, 0.1216, 0.2393], ["Ca", 0.8969, 0.1506, 0.614], ["O", 0.6371, 0.4257, 0.6176], ["Ca", 0.6371, 0.2808, 0.5028], ["O", 0.587, 0.7286, 0.1006], ["Ca", 0.0533, 0.7972, 0.7695], ["Ca", 0.5614, 0.29, 0.038], ["O", 0.3196, 0.5773, 0.9688], ["Ca", 0.127, 0.7598, 0.2633], ["Ca", 0.0704, 0.0708, 0.8542], ["O", 0.5222, 0.4729, 0.0884], ["O", 0.6479, 0.1619, 0.7255], ["Ca", 0.9082, 0.5936, 0.2603], ["O", 0.6309, 0.3916, 0.3408], ["Ca", 0.2255, 0.2384, 0.3848], ["Ca", 0.5208, 0.8244, 0.4344], ["O", 0.4458, 0.9439, 0.2728], ["Ca", 0.5368, 0.7697, 0.7219], ["O", 0.2768, 0.0698, 0.4501], ["Ca", 0.7943, 0.3059, 0.2833], ["O", 0.9372, 0.4191, 0.3084], ["O", 0.8177, 0.2423, 0.4694], ["O", 0.1845, 0.9414, 0.2478], ["O", 0.8711, 0.5188, 0.8485], ["Ca", 0.7781, 0.2019, 0.8605], ["O", 0.1052, 0.5974, 0.3496], ["O", 0.8837, 0.0534, 0.919], ["Ca", 0.9658, 0.3674, 0.4845], ["O", 0.7881, 0.9122, 0.0906], ["O", 0.164, 0.1969, 0.9811], ["O", 0.6675, 0.1292, 0.0051], ["O", 0.3017, 0.722, 0.151], ["Ca", 0.6373, 0.5563, 0.2156], ["O", 0.7974, 0.5573, 0.0971], ["O", 0.8807, 0.788, 0.8777], ["Ca", 0.264, 0.3954, 0.5901], ["O", 0.4584, 0.9136, 0.5908], ["O", 0.9416, 0.5072, 0.6076], ["Ca", 0.0314, 0.4526, 0.7659], ["O", 0.5751, 0.1108, 0.4667], ["Hf", 0.9753, 0.9038, 0.5417], ["O", 0.0979, 0.6332, 0.8525], ["Ca", 0.8101, 0.6606, 0.7413], ["O", 0.641, 0.9176, 0.7986], ["Ca", 0.1912, 0.7236, 0.9971], ["Ca", 0.971, 0.8929, 0.0264], ["O", 0.3478, 0.7632, 0.7727]]}, "structure_after_r2scan": {"lattice_angstrom": [[11.713, 0.138, 0.256], [0.138, 12.312, -0.178], [0.256, -0.178, 11.762]], "sites_fractional": [["Ca", 0.5426, 0.2997, 0.7587], ["O", 0.1348, 0.2724, 0.5095], ["O", 0.8617, 0.2545, 0.0629], ["Ca", 0.7097, 0.7831, 0.9617], ["Ca", 0.9675, 0.6395, 0.9958], ["O", 0.9099, 0.7658, 0.6351], ["O", 0.2513, 0.5956, 0.5822], ["Ca", 0.2153, 0.4717, 0.9814], ["Ca", 0.5834, 0.5395, 0.925], ["O", 0.3957, 0.9884, 0.9766], ["Hf", 0.0394, 0.2392, 0.0812], ["O", 0.0493, 0.4036, 0.0668], ["O", 0.6698, 0.3673, 0.8916], ["Ca", 0.2945, 0.5915, 0.3869], ["O", 0.7297, 0.6332, 0.3769], ["Ca", 0.0627, 0.0727, 0.2882], ["Ca", 0.3065, 0.9508, 0.8133], ["Ca", 0.7694, 0.0337, 0.402], ["O", 0.9119, 0.2755, 0.7323], ["O", 0.1253, 0.8265, 0.5733], ["O", 0.9865, 0.999, 0.6803], ["O", 0.0438, 0.7613, 0.1056], ["O", 0.4049, 0.2694, 0.6342], ["Ca", 0.2894, 0.5883, 0.7737], ["Ca", 0.6108, 0.9974, 0.6212], ["O", 0.5518, 0.7243, 0.5513], ["Ca", 0.5484, 0.0935, 0.2765], ["O", 0.2856, 0.5024, 0.1619], ["O", 0.4707, 0.6009, 0.2936], ["Hf", 0.3051, 0.9313, 0.333], ["O", 0.3209, 0.7895, 0.3995], ["Ca", 0.8475, 0.4333, 0.0339], ["Ca", 0.8126, 0.7935, 0.2393], ["Ca", 0.4609, 0.8594, 0.0839], ["Ca", 0.4543, 0.3995, 0.2665], ["Ca", 0.3212, 0.1439, 0.0585], ["Ca", 0.3858, 0.097, 0.5788], ["O", 0.1437, 0.2285, 0.2122], ["O", 0.129, 0.9117, 0.8944], ["Ca", 0.6014, 0.5414, 0.4889], ["Hf", 0.8008, 0.079, 0.0873], ["Ca", 0.3188, 0.7841, 0.591], ["O", 0.3043, 0.4068, 0.3888], ["O", 0.6871, 0.8733, 0.3585], ["Ca", 0.12, 0.1026, 0.5676], ["Ca", 0.5522, 0.0571, 0.8842], ["O", 0.4264, 0.2196, 0.2047], ["Hf", 0.4121, 0.6029, 0.1187], ["O", 0.2273, 0.0933, 0.7174], ["Ca", 0.1295, 0.429, 0.2595], ["Ca", 0.2824, 0.2446, 0.8019], ["O", 0.4329, 0.2263, 0.9142], ["Ca", 0.0612, 0.6385, 0.5401], ["O", 0.6645, 0.6592, 0.8156], ["O", 0.9407, 0.7963, 0.3896], ["Ca", 0.7462, 0.771, 0.5032], ["O", 0.9757, 0.0354, 0.4504], ["O", 0.9766, 0.0824, 0.1284], ["O", 0.7904, 0.9478, 0.5756], ["O", 0.2199, 0.4134, 0.7847], ["Ca", 0.7794, 0.4193, 0.7294], ["Ca", 0.8282, 0.9235, 0.7781], ["O", 0.7376, 0.1249, 0.2443], ["Ca", 0.847, 0.1343, 0.6251], ["O", 0.6239, 0.42, 0.6304], ["Ca", 0.61, 0.2761, 0.5072], ["O", 0.569, 0.6974, 0.078], ["Ca", 0.0734, 0.7918, 0.7677], ["Ca", 0.5558, 0.2897, 0.0392], ["O", 0.3853, 0.5705, 0.9485], ["Ca", 0.1147, 0.7605, 0.2692], ["Ca", 0.0616, 0.0745, 0.8349], ["O", 0.5416, 0.4667, 0.1022], ["O", 0.6649, 0.1461, 0.7308], ["Ca", 0.9062, 0.5728, 0.3182], ["O", 0.6234, 0.3909, 0.3531], ["Ca", 0.2697, 0.2342, 0.3545], ["Ca", 0.5268, 0.7744, 0.3652], ["O", 0.4531, 0.9401, 0.2537], ["Ca", 0.5305, 0.7735, 0.7424], ["O", 0.2689, 0.0629, 0.4305], ["Ca", 0.7881, 0.2959, 0.3], ["O", 0.9409, 0.3975, 0.3238], ["O", 0.8019, 0.2312, 0.4771], ["O", 0.1765, 0.9345, 0.239], ["O", 0.8851, 0.5092, 0.8735], ["Ca", 0.7861, 0.2115, 0.875], ["O", 0.1003, 0.5953, 0.3537], ["O", 0.8789, 0.0517, 0.9166], ["Ca", 0.9578, 0.3476, 0.5057], ["O", 0.7896, 0.9153, 0.0985], ["O", 0.151, 0.1972, 0.9579], ["O", 0.6592, 0.1325, 0.014], ["O", 0.3245, 0.7448, 0.1336], ["Ca", 0.653, 0.5677, 0.2156], ["O", 0.832, 0.5941, 0.1401], ["O", 0.8979, 0.7793, 0.8855], ["Ca", 0.2671, 0.3922, 0.578], ["O", 0.4368, 0.9419, 0.6633], ["O", 0.9445, 0.5064, 0.6229], ["Ca", 0.0289, 0.4258, 0.7734], ["O", 0.5637, 0.0993, 0.4685], ["Hf", 0.9709, 0.8915, 0.5363], ["O", 0.1295, 0.6273, 0.8835], ["Ca", 0.8451, 0.6457, 0.7559], ["O", 0.6414, 0.8991, 0.8285], ["Ca", 0.2164, 0.7634, 0.9819], ["Ca", 0.9813, 0.9076, 0.0228], ["O", 0.3223, 0.767, 0.7852]]}, "run_times": ["r²SCAN and HSE06 on the channel's crystal in our DFT code (8 atoms): 8 s on 16 vCPUs (Intel Xeon).", "melt and quench of the insulator on the channel with PET-MAD, 10 runs (283 atoms): 723 to 1,580 s each on 16 vCPUs (AMD EPYC, Intel Xeon).", "r²SCAN relaxation of the stack in our DFT code, 10 runs (379 atoms): 249 to 815 s each on 16 vCPUs (AMD EPYC, Intel Xeon).", "melt, quench and vibrations of the glass with PET-MAD, on its energy's gradient, 6 runs (109 atoms): 3,673 to 3,803 s each on 4 vCPUs (AMD EPYC).", "r²SCAN relaxation of the glass in our DFT code, 6 runs (109 atoms): 80 to 2,000 s each on 16 vCPUs (AMD EPYC, Intel Xeon).", "levels of the glass in our DFT code, once with HSE06 and twice with dielectric-dependent PBE0, 6 runs (109 atoms): 350 to 1,003 s each on 16 vCPUs (AMD EPYC, Intel Xeon)."]}